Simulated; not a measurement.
{"series": "Ions by the loss of X from B(OMe2)X3, in the gas", "what_changes": "the ligand X", "about": "These values are gathered from the members' own records, and the series may have further members that aren't given here. A pair of members is compared in the methods that have both. The methods disagree on it if two put it in opposite orders, each by more than any stated margin, and it's otherwise too close to tell if one is within that margin. Signs are counted likewise. A percentage is null where the mean size is within the margin. Agreement between methods doesn't show that they're right.", "quantities": [{"quantity": "the threshold at 0 K of dissociative attachment, with the electron on what is lost, in eV", "methods_and_checks": ["A threshold is the least energy that an electron has to bring for the parts at rest, with no barrier or resonance calculated, and a negative one means that the step gives out energy. Single points in PySCF, in a triple-zeta basis with diffuse functions (quadruple zeta for CCSD(T)), on ωB97X-D3(BJ) structures, with a shared spin–orbit shift and, unless the value is vertical, zero-point energy. A member may never have been made. Each ion has the lowest form that any start reached. Other isomers weren't searched for, and may lie lower. Thresholds of attachment aren't checked against measurements."], "members": [{"member": "e⁻ + BH3(OMe2) → BH2(OMe2) + H⁻ (X = H)", "ωB97M-V": 3.64, "PBE0-D3(BJ)": 3.59, "r²SCAN-D4": 3.46, "B2GP-PLYP-D3(BJ)": 3.77, "CCSD(T)": 3.63}, {"member": "e⁻ + BMe3(OMe2) → BMe2(OMe2) + CH3⁻ (X = Me)", "ωB97M-V": 4.26, "PBE0-D3(BJ)": 4.12, "r²SCAN-D4": 3.96, "B2GP-PLYP-D3(BJ)": 4.18, "CCSD(T)": 4.16}, {"member": "e⁻ + BF3(OMe2) → BF2(OMe2) + F⁻ (X = F)", "ωB97M-V": 4.15, "PBE0-D3(BJ)": 3.97, "r²SCAN-D4": 3.93, "B2GP-PLYP-D3(BJ)": 4.01, "CCSD(T)": 4.11}, {"member": "e⁻ + BCl3(OMe2) → BCl2(OMe2) + Cl⁻ (X = Cl)", "ωB97M-V": 1.47, "PBE0-D3(BJ)": 1.31, "r²SCAN-D4": 1.17, "B2GP-PLYP-D3(BJ)": 1.36, "CCSD(T)": 1.41}, {"member": "e⁻ + BBr3(OMe2) → BBr2(OMe2) + Br⁻ (X = Br)", "ωB97M-V": 0.88, "PBE0-D3(BJ)": 0.73, "r²SCAN-D4": 0.57, "B2GP-PLYP-D3(BJ)": 0.79, "CCSD(T)": 0.79}], "agreement": {"margin": 0.05, "all methods": {"on_each_member's_sign": {"agree": 5, "disagree": 0}, "on_each_pair's_order": {"agree": 9, "disagree": 0, "too_close_to_tell": 1}}, "PBE0-D3(BJ) against ωB97M-V": {"on_each_member's_sign": {"agree": 5, "disagree": 0}, "on_each_pair's_order": {"agree": 10, "disagree": 0}, "mean_difference": -0.136, "mean_absolute_difference_as_percent_of_the_mean_size": 4.7}, "r²SCAN-D4 against ωB97M-V": {"on_each_member's_sign": {"agree": 5, "disagree": 0}, "on_each_pair's_order": {"agree": 9, "disagree": 0, "too_close_to_tell": 1}, "mean_difference": -0.262, "mean_absolute_difference_as_percent_of_the_mean_size": 9.1, "mean_absolute_difference_in_changes_between_members_as_percent_of_their_mean_size": 3.6}, "B2GP-PLYP-D3(BJ) against ωB97M-V": {"on_each_member's_sign": {"agree": 5, "disagree": 0}, "on_each_pair's_order": {"agree": 10, "disagree": 0}, "mean_difference": -0.058, "mean_absolute_difference_as_percent_of_the_mean_size": 3.8, "mean_absolute_difference_in_changes_between_members_as_percent_of_their_mean_size": 6.0}, "CCSD(T) against ωB97M-V": {"on_each_member's_sign": {"agree": 5, "disagree": 0}, "on_each_pair's_order": {"agree": 9, "disagree": 0, "too_close_to_tell": 1}, "mean_difference": -0.06, "mean_absolute_difference_as_percent_of_the_mean_size": 2.1, "mean_absolute_difference_in_changes_between_members_as_percent_of_their_mean_size": 2.4}}}, {"quantity": "the threshold at 0 K of dissociative ionisation, in eV", "methods_and_checks": ["A threshold is the least energy that an electron has to bring for the parts at rest, with no barrier or resonance calculated, and a negative one means that the step gives out energy. Single points in PySCF, in a triple-zeta basis with diffuse functions (quadruple zeta for CCSD(T)), on ωB97X-D3(BJ) structures, with a shared spin–orbit shift and, unless the value is vertical, zero-point energy. A member may never have been made. Each ion has the lowest form that any start reached. Other isomers weren't searched for, and may lie lower. The check that follows covers only the members that are marked as within it. On 16 measured thresholds of dissociative ionisation (of halomethanes, three hydrides and three carbonyls), ωB97M-V is off by a mean of 0.25 eV (2.1%), which passes the limit of 3% that was set beforehand, as do its trends."], "members": [{"member": "e⁻ + BH3(OMe2) → BH2(OMe2)⁺ + H + 2 e⁻ (X = H)", "ωB97M-V": 9.29, "PBE0-D3(BJ)": 9.28, "r²SCAN-D4": 9.34, "B2GP-PLYP-D3(BJ)": 9.16, "CCSD(T)": 9.32}, {"member": "e⁻ + BMe3(OMe2) → BMe2(OMe2)⁺ + CH3 + 2 e⁻ (X = Me)", "ωB97M-V": 8.37, "PBE0-D3(BJ)": 8.32, "r²SCAN-D4": 8.19, "B2GP-PLYP-D3(BJ)": 8.25, "CCSD(T)": 8.42}, {"member": "e⁻ + BF3(OMe2) → BF2(OMe2)⁺ + F + 2 e⁻ (X = F)", "ωB97M-V": 12.31, "PBE0-D3(BJ)": 12.23, "r²SCAN-D4": 12.35, "B2GP-PLYP-D3(BJ)": 12.25, "CCSD(T)": 12.38}, {"member": "e⁻ + BCl3(OMe2) → BCl2(OMe2)⁺ + Cl + 2 e⁻ (X = Cl)", "ωB97M-V": 10.12, "PBE0-D3(BJ)": 10.13, "r²SCAN-D4": 10.12, "B2GP-PLYP-D3(BJ)": 10.01, "CCSD(T)": 10.14}, {"member": "e⁻ + BBr3(OMe2) → BBr2(OMe2)⁺ + Br + 2 e⁻ (X = Br)", "ωB97M-V": 9.31, "PBE0-D3(BJ)": 9.4, "r²SCAN-D4": 9.38, "B2GP-PLYP-D3(BJ)": 9.29, "CCSD(T)": 9.38}], "agreement": {"margin": 0.05, "all methods": {"on_each_member's_sign": {"agree": 5, "disagree": 0}, "on_each_pair's_order": {"agree": 9, "disagree": 0, "too_close_to_tell": 1}}, "PBE0-D3(BJ) against ωB97M-V": {"on_each_member's_sign": {"agree": 5, "disagree": 0}, "on_each_pair's_order": {"agree": 9, "disagree": 0, "too_close_to_tell": 1}, "mean_difference": -0.008, "mean_absolute_difference_as_percent_of_the_mean_size": 0.5, "mean_absolute_difference_in_changes_between_members_as_percent_of_their_mean_size": 4.6}, "r²SCAN-D4 against ωB97M-V": {"on_each_member's_sign": {"agree": 5, "disagree": 0}, "on_each_pair's_order": {"agree": 9, "disagree": 0, "too_close_to_tell": 1}, "mean_difference": -0.004, "mean_absolute_difference_as_percent_of_the_mean_size": 0.7, "mean_absolute_difference_in_changes_between_members_as_percent_of_their_mean_size": 6.3}, "B2GP-PLYP-D3(BJ) against ωB97M-V": {"on_each_member's_sign": {"agree": 5, "disagree": 0}, "on_each_pair's_order": {"agree": 9, "disagree": 0, "too_close_to_tell": 1}, "mean_difference": -0.088, "mean_absolute_difference_as_percent_of_the_mean_size": 0.9, "mean_absolute_difference_in_changes_between_members_as_percent_of_their_mean_size": 3.2}, "CCSD(T) against ωB97M-V": {"on_each_member's_sign": {"agree": 5, "disagree": 0}, "on_each_pair's_order": {"agree": 9, "disagree": 0, "too_close_to_tell": 1}, "mean_difference": 0.048, "mean_absolute_difference_as_percent_of_the_mean_size": 0.5, "mean_absolute_difference_in_changes_between_members_as_percent_of_their_mean_size": 1.6}}}, {"quantity": "the threshold at 0 K of dissociative attachment, with the electron on what remains, in eV", "methods_and_checks": ["A threshold is the least energy that an electron has to bring for the parts at rest, with no barrier or resonance calculated, and a negative one means that the step gives out energy. Single points in PySCF, in a triple-zeta basis with diffuse functions (quadruple zeta for CCSD(T)), on ωB97X-D3(BJ) structures, with a shared spin–orbit shift and, unless the value is vertical, zero-point energy. A member may never have been made. Each ion has the lowest form that any start reached. Other isomers weren't searched for, and may lie lower. Thresholds of attachment aren't checked against measurements."], "members": [{"member": "e⁻ + BMe3(OMe2) → BMe2(OMe2)⁻ (as loosely held pieces) + CH3 (X = Me)", "note": "BMe2(OMe2)⁻ has 1 stretched or broken B–O bond (4.35 Å). Without the long bond, its pieces are C2H6B (Hirshfeld charge -0.86) and C2H6O (Hirshfeld charge -0.14). So this value isn't comparable with an intact ion's. In ωB97M-V the form found of BMe2(OMe2)⁻ lies 1.69 eV above BMe(OMe)⁻ and C2H6, which were calculated separately, so it's at best metastable, and a loose complex of those would be lower.", "ωB97M-V": 4.39, "PBE0-D3(BJ)": 4.31, "r²SCAN-D4": 4.17, "B2GP-PLYP-D3(BJ)": 4.35, "CCSD(T)": 4.28}, {"member": "e⁻ + BF3(OMe2) → BF2(OMe2)⁻ (as loosely held pieces) + F (X = F)", "note": "BF2(OMe2)⁻ has 1 stretched or broken B–O bond (4.51 Å). Without the long bond, its pieces are BF2 (Hirshfeld charge -0.86) and C2H6O (Hirshfeld charge -0.14). So this value isn't comparable with an intact ion's.", "ωB97M-V": 6.46, "PBE0-D3(BJ)": 6.45, "r²SCAN-D4": 6.63, "B2GP-PLYP-D3(BJ)": 6.58, "CCSD(T)": 6.54}, {"member": "e⁻ + BCl3(OMe2) → BCl2(OMe2)⁻ (as loosely held pieces) + Cl (X = Cl)", "note": "BCl2(OMe2)⁻ has 1 stretched or broken C–O bond (3.28 Å) and 1 stretched or broken O–C bond (3.33 Å). Without the long bonds, its pieces are BCl2O (Hirshfeld charge -0.87), CH3 (Hirshfeld charge -0.06) and CH3 (Hirshfeld charge -0.07). So this value isn't comparable with an intact ion's.", "ωB97M-V": 2.83, "PBE0-D3(BJ)": 2.75, "r²SCAN-D4": 2.39, "B2GP-PLYP-D3(BJ)": 2.58, "CCSD(T)": 2.7}, {"member": "e⁻ + BBr3(OMe2) → BBr2(OMe2)⁻ (as loosely held pieces) + Br (X = Br)", "note": "BBr2(OMe2)⁻ has 1 stretched or broken B–O bond (4.47 Å). Without the long bond, its pieces are BBr2 (Hirshfeld charge -0.88) and C2H6O (Hirshfeld charge -0.12). So this value isn't comparable with an intact ion's."}]}]}